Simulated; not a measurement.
{"formula": "LaPuN3", "space_group": "P-1", "property": "magnetic ground state among collinear orders", "method": {"name": "r²SCAN", "program": "dft", "known_error": "On compounds of Ce, Yb and the actinides in our tests, it told rightly whether a magnet has a net moment or is an antiferromagnet in 29 of 41, and gave moments to 30 of 43 that have no magnetic order."}, "notes": ["The moments are spins alone, and a site's is that within a sphere whose radius is about 0.4 of its atom's shortest bond.", "A label such as Pu1 counts that element's sites, in the structure's order.", "The values with spin–orbit coupling rest on a further run, with no atom moved and the spins started along c. All the others leave it out. A small change in an actinide's spin doesn't show that the coupling matters little.", "A partly filled 5f shell has several states in r²SCAN, and a calculation can end in one that is up to 0.1 eV per atom above the lowest, with another gap and another ranking of the magnetic orders. An order of the 5f electrons can distort a crystal far more here than it really does: in our tests it strained a cubic one by 3.5%.", "The moments on plutonium are the spins alone, without the orbital moment, which opposes the spin and is usually as large or larger. The real moments on plutonium, and their order, may be quite different, or they may vanish.", "r²SCAN puts the filled 5f levels of plutonium too high and the empty ones too low, so the real gap may be much wider than r²SCAN's."], "caution": "Some of these results are doubtful; see the notes after them.", "values": {"magnetic_order": "ferromagnetic", "kind_of_order_is_decided_in_this_method": true, "net_moment_μB_per_formula_unit": 2.0, "magnetisation_T": 0.31, "site_moments_μB": {"Pu1": 1.87, "Pu2": 1.88, "N3": -0.12, "N2": -0.13, "N1": -0.12}, "with_spin_orbit": {"sizes_of_spin_moments_μB": {"Pu": 1.71}, "net_spin_moment_μB_per_formula_unit": 1.87}, "without_it_on_the_same_k_points": {"sizes_of_spin_moments_μB": {"Pu": 1.87}, "net_spin_moment_μB_per_formula_unit": 2.0}}, "structure": {"cell": {"a": 5.764, "b": 5.943, "c": 6.025, "alpha": 60.92, "beta": 61.43, "gamma": 61.23}, "sites": [["La", "2i", 0.2386, 0.2349, 0.2733], ["Pu", "1a", 0, 0, 0], ["Pu", "1h", 0.5, 0.5, 0.5], ["N", "2i", 0.205, 0.3438, 0.6746], ["N", "2i", 0.2146, 0.8171, 0.679], ["N", "2i", 0.3152, 0.7944, 0.1286]], "relaxed_in": "r²SCAN", "starting_structure": "a calculated one from the Alexandria database"}, "ground_state": {"method": "r²SCAN", "program": "dft", "energy_above_hull_meV_per_atom": 16}, "notes_on_the_results": {"notes": ["By their coarse meshes of k-points, the list's energies can be several meV off.", "The crystal's relaxation began in space group C2/m with 10 atoms in the primitive cell, and didn't keep that symmetry.", "Another structure of this formula, one built by analogy with a form of YReN₃, in space group P2_1/c, lies 8 meV per atom below the crystal.", "The pairs that N bridges at over 140° are Pu–N–Pu at 4.18 Å (149 to 152°) and 4.29 Å (155°).", "This is the lowest state found from 12 collinear starts. The list's distances and energies, per Pu, are from rougher runs with fewer k-points, on the structure to which parallel spins first relaxed. With the two compared states relaxed and with the full k-points, the best other state lies 3.6 meV per Pu higher. The gap depends on the magnetic order: on the k-points of the final runs in r²SCAN, an order with opposed spins at +3.6 meV per Pu has a gap about 0.4 eV wider than the given order's. The list leaves out further states, from +8.6 up.", "Parallel spins gain 9.2 meV per Pu by a distortion that changes the crystal's symmetry, to which an opposed order led, and the comparison allows for that. Much of that gain may come from another filling of the f orbitals, and not from the atoms' moves."]}}